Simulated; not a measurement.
{"series": "Loss of I from NIₙH₃₋ₙ as a radical, in the gas", "what_changes": "the number of I ligands, n", "about": "These values are gathered from the members' own records, and the series may have further members that aren't given here. A pair of members is compared in the methods that have both. The methods disagree on it if two put it in opposite orders, each by more than any stated margin, and it's otherwise too close to tell if one is within that margin. Signs are counted likewise. A percentage is null where the mean size is within the margin. Agreement between methods doesn't show that they're right.", "quantities": [{"quantity": "the reaction's enthalpy at 298 K, in kJ/mol", "methods_and_checks": ["Single points, in Gaussian bases, on PBE0-D3(BJ) structures, with shared vibrational and spin–orbit terms. CCSD(T) is in a triple-zeta basis, with MP2's correction to quadruple zeta. A member may never have been made. The check that follows covers only the members that are marked as within it. On 36 measured main-group bond enthalpies (nearly all to H, halogens or alkyls, and none of them to Ga or In), ωB97M-V is off by a mean of 10 kJ/mol (3.1%), and passes the marks that were set beforehand."], "members": [{"member": "NH2I", "ωB97M-V": 173.7, "PBE0-D3(BJ)": 178.1, "r²SCAN-D4": 168.6, "ωB97M(2)": 183.4, "CCSD(T)": 178.7}, {"member": "NHI2", "ωB97M-V": 127.2, "PBE0-D3(BJ)": 127.7, "r²SCAN-D4": 117.3, "ωB97M(2)": 139.0, "CCSD(T)": 135.6}, {"member": "NI3", "ωB97M-V": 89.8, "PBE0-D3(BJ)": 85.2, "r²SCAN-D4": 73.6, "ωB97M(2)": 104.5, "CCSD(T)": 100.6}], "agreement": {"margin": 4.0, "all methods": {"on_each_member's_sign": {"agree": 3, "disagree": 0}, "on_each_pair's_order": {"agree": 3, "disagree": 0}}, "PBE0-D3(BJ) against ωB97M-V": {"on_each_member's_sign": {"agree": 3, "disagree": 0}, "on_each_pair's_order": {"agree": 3, "disagree": 0}, "mean_difference": 0.1, "mean_absolute_difference_as_percent_of_the_mean_size": 2.4, "mean_absolute_difference_in_changes_between_members_as_percent_of_their_mean_size": 10.7}, "r²SCAN-D4 against ωB97M-V": {"on_each_member's_sign": {"agree": 3, "disagree": 0}, "on_each_pair's_order": {"agree": 3, "disagree": 0}, "mean_difference": -10.4, "mean_absolute_difference_as_percent_of_the_mean_size": 8.0, "mean_absolute_difference_in_changes_between_members_as_percent_of_their_mean_size": 13.2}, "ωB97M(2) against ωB97M-V": {"on_each_member's_sign": {"agree": 3, "disagree": 0}, "on_each_pair's_order": {"agree": 3, "disagree": 0}, "mean_difference": 12.1, "mean_absolute_difference_as_percent_of_the_mean_size": 9.3, "mean_absolute_difference_in_changes_between_members_as_percent_of_their_mean_size": 6.0}, "CCSD(T) against ωB97M-V": {"on_each_member's_sign": {"agree": 3, "disagree": 0}, "on_each_pair's_order": {"agree": 3, "disagree": 0}, "mean_difference": 8.07, "mean_absolute_difference_as_percent_of_the_mean_size": 6.2, "mean_absolute_difference_in_changes_between_members_as_percent_of_their_mean_size": 6.9}}}, {"quantity": "the length of the bond that breaks, in Å", "methods_and_checks": ["Relaxed in PBE0-D3(BJ), in the DFT code. On 33 measured gas-phase bond lengths, PBE0-D3(BJ) is off by a mean of 0.009 Å (0.5%), and passes the marks that were set beforehand."], "members": [{"member": "NH2I", "PBE0-D3(BJ)": 2.058}, {"member": "NHI2", "PBE0-D3(BJ)": 2.07}, {"member": "NI3", "PBE0-D3(BJ)": 2.088}]}]}